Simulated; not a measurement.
{"formula": "Ba2MgMoO6", "space_group": "Fm-3m", "property": "quasiparticle band gap", "method": {"name": "G₀W₀ from r²SCAN, without phonons or spin–orbit coupling, but for the values that name the coupling", "program": "dft", "known_error": "In our tests on 47 oxides of early transition metals, G₀W₀ from r²SCAN was nearly always too wide: by 0.3 eV on average against ten band gaps, and by 1.2 against 37 edges of absorption. With Ti, V or Cr that is probably partly because our basis is incomplete."}, "notes": ["For the gap with spin–orbit coupling, each band edge is moved as the coupling moves it in r²SCAN.", "Excitons absorb light below this gap: by some tens of meV in a covalent semiconductor, by up to several tenths of an eV in an oxide, and by 1 to 4 eV where molecular ions or separate groups, such as NO₂⁻ or VO₄³⁻, hold them.", "The DFT code gives the quasiparticle levels, and our own scripts extrapolate them in plane waves and k-points and interpolate them onto a denser mesh of k-points.", "Coordinates of k are in the reciprocal axes of the conventional cell."], "caution": "Some of these results are doubtful; see the notes after them.", "values": {"band_gap_eV": 3.8, "gap_type": "indirect, but nearly direct", "valence_top_at": "Γ", "conduction_bottom_at": "X", "least_direct_gap_eV": 3.86, "least_direct_gap_at": "X", "numerical_error_eV": 0.06, "quasiparticle_weight_at_valence_top": 0.74, "quasiparticle_weight_at_conduction_bottom": 0.78, "gap_between_the_same_states_in_r²SCAN_eV": 2.5, "gap_between_the_same_states_with_bare_exchange_eV": 12.6, "band_gap_with_spin_orbit_eV": 3.8, "gap_type_with_spin_orbit": "indirect", "least_direct_gap_with_spin_orbit_eV": 3.86}, "measured": ["Measured: band gap 2.7 eV (powder, diffuse reflectance)."], "structure": {"cell": {"a": 8.098}, "sites": [["Ba", "8c", 0.25, 0.25, 0.25], ["Mg", "4a", 0, 0, 0], ["Mo", "4b", 0.5, 0.5, 0.5], ["O", "24e", 0.2618, 0, 0]], "relaxed_in": "r²SCAN", "starting_structure": "a calculated one from the Materials Cloud three-dimensional crystals database, as copied in the data set Massive Atomic Diversity"}, "ground_state": {"method": "r²SCAN", "program": "dft", "energy_above_hull_meV_per_atom": 0, "band_gap_eV": 2.5, "magnetic_order": "none"}, "notes_on_the_results": {"notes": ["Other k-points, in another valley or along a flat band, lie so near an edge in energy that whether the gap is direct is too close to tell. Taken at face value, the valence band is 0.03 eV lower at a point near k = (0.5, 0, 0) than at Γ.", "On 64 k-points, with the screening and the empty bands cut off at 100 eV, G₀W₀'s gap is an unconverged 3.68 eV. Extrapolating the mesh, from 16 and 64 points, changes that by 0.00 eV. Extrapolating the basis, by runs with harder PAW files and cutoffs of up to 400 eV on a coarser mesh, and by a remainder that is fitted to higher cutoffs in small cells, changes it by +0.12 eV. The numerical error is about ±0.06 eV, mostly from the basis.", "Spin–orbit coupling changes r²SCAN's gap by under 0.02 eV."]}, "run_times": {"this_property": ["G₀W₀@r²SCAN quasiparticle energies with their ground state, 5 runs (10 atoms): from 6 s (4 k-points, 341 bands, 100 eV screening cutoff) to 23 s (4×4×4 k-mesh, 341 bands, 100 eV screening cutoff) on 4 vCPUs (AMD EPYC), summing to 78 s.", "G₀W₀@r²SCAN quasiparticle energies with their ground state (10 atoms, 4 k-points, 2,451 bands, 400 eV screening cutoff): 25 s on 16 vCPUs (AMD EPYC).", "r²SCAN single point with band energies (10 atoms, 4×4×4 k-mesh, bands at 4 k-points): 5 s on 4 vCPUs (AMD EPYC).", "r²SCAN+SOC single point with band energies (10 atoms, 4×4×4 k-mesh, with a search for the band edges over many further k-points): 6 s on 16 vCPUs (AMD EPYC).", "Together these used 14 vCPU-minutes."]}}